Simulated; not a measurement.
{"formula": "K2AgMnCl6", "space_group": "C2/m", "property": "magnetic ground state among collinear orders", "method": {"name": "r²SCAN+U+rVV10 (U = 1.7 eV on Mn)", "program": "dft", "known_error": "On oxides and halides with a U in our tests, it told rightly whether a magnet has a net moment or is an antiferromagnet in 158 of 184, missed measured ordered moments by 0.3 μB on average, and gave an order to 10 of 11 that really have none. Its competing phases and elements may have used any of our builds. Put on one zero, their energies agreed within 0.13 meV per atom in nine of ten, but about one magnetic run in fifty ended in another state."}, "notes": ["The moments are spins alone, and a site's is that within a sphere whose radius is about 0.4 of its atom's shortest bond.", "A label such as Cl1 counts that element's sites, in the structure's order.", "The polarisation is averaged over about 0.1 eV."], "caution": "Some of these results are doubtful; see the notes after them.", "values": {"magnetic_order": "ferromagnetic", "kind_of_order_is_decided_in_this_method": true, "net_moment_μB_per_formula_unit": 4.0, "magnetisation_T": 0.19, "site_moments_μB": {"Ag": -0.22, "Mn": 4.15, "Cl1": -0.04, "Cl2": -0.04}, "spin_polarisation_at_fermi_level_percent": 100, "whole_band_gap_of_the_insulating_spin_eV": 3.94, "list_of_orders": [{"order": "parallel spins", "energy_meV_per_magnetic_atom": 0}, {"order": "spins opposed in half of the Mn–Mn pairs at 6.98 Å, half at 7.04 Å and all at 7.15 Å", "energy_meV_per_magnetic_atom": 87}, {"order": "spins opposed in all of the Mn–Mn pairs at 6.98 Å, none at 7.04 Å and all at 7.15 Å", "energy_meV_per_magnetic_atom": 102}, {"order": "spins opposed in none of the Mn–Mn pairs at 6.98 Å, all at 7.04 Å and all at 7.15 Å", "energy_meV_per_magnetic_atom": 107}]}, "structure": {"cell": {"a": 12.083, "b": 7, "c": 7.151, "beta": 125.57}, "sites": [["K", "4i", 0.2492, 0, 0.7443], ["Ag", "2a", 0, 0, 0], ["Mn", "2d", 0, 0.5, 0.5], ["Cl", "4i", 0.2556, 0, 0.1879], ["Cl", "8j", 0.036, 0.2572, 0.2978]], "relaxed_in": "r²SCAN+U+rVV10 (U = 1.7 eV on Mn)", "starting_structure": "a calculated one from the Open Quantum Materials Database"}, "ground_state": {"method": "r²SCAN+U+rVV10", "program": "dft", "energy_above_hull_meV_per_atom": 4}, "notes_on_the_results": {"notes": ["By their coarse meshes of k-points, the list's energies can be several meV off.", "The pairs that Cl bridges at over 140° are Ag–Cl–Mn at 4.91 Å (158°) and 5.00 Å (164°), all opposed.", "This is the lowest state found from nine collinear starts. The list's distances and energies, per Mn, are from rougher runs with fewer k-points, on the structure relaxed from parallel spins. With the two compared states relaxed and with the full k-points, the best other state lies 49 meV per Mn higher. The list leaves out further states, from +113 up.", "The best other state has relaxed into a structure that differs from the ground state's by a strain of up to 4.7% and shifts of up to 0.41 Å. A start with parallel spins that is relaxed from there reaches no clearly lower form.", "The electrons with a U may settle in several states, and this is the lowest that a search found in this cell.", "It is a half-metal, with its gap in the minority spin.", "The crystal comes out as a metal with its U, which suits insulators: a U favours moments, and an order of charges or orbitals that would open a gap can be missed."]}}